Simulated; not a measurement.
{"formula": "KMnF3", "space_group": "Pm-3m", "property": "relaxed structure and ground state", "method": {"name": "MS2", "program": "VASP 6.6.1", "in_general": "The crystal is relaxed with density functional theory in VASP, a plane-wave PAW code, using MS2, a meta-GGA functional, with spin. DFT starts from a learned potential's guess (PET-MAD or PET-OMat) where that lies near the starting structure, and from the starting structure too where the guess goes far. A few collinear magnetic orders are tried wherever a moment survives, and the relaxation keeps the starting symmetry unless such an order lowers it. All this is at 0 K, for perfectly ordered crystals, without zero-point energy, spin–orbit coupling, a Hubbard U or long-range dispersion forces. VASP gives the energies, forces and stresses, and our own optimiser moves the atoms and the cell, with the stress corrected for the finite cutoff. In our tests, runs on one structure settled in states up to 0.17 eV per atom apart, and volumes were up to 8% too small."}, "values": {"volume_Å3_per_atom": 14.73, "density_g_per_cm3": 3.4, "formation_energy_eV_per_atom": -2.632, "band_gap_eV": 2.82, "least_direct_gap_eV": 2.94, "magnetic_order": "antiferromagnetic", "net_spin_moment_μB_per_formula_unit": 0.0, "largest_atomic_spin_moment_μB": 4.16}, "structure": {"cell": {"a": 4.192}, "sites": [["K", "1a", 0, 0, 0], ["Mn", "1b", 0.5, 0.5, 0.5], ["F", "3c", 0, 0.5, 0.5]], "relaxed_in": "MS2", "starting_structure": "a measured one from the Crystallography Open Database", "before_relaxation": {"space_group": "Pm-3m", "cell": {"a": 4.189}, "sites": [["K", "1a", 0, 0, 0], ["Mn", "1b", 0.5, 0.5, 0.5], ["F", "3c", 0, 0.5, 0.5]]}}, "measured": ["Measured at 298 K: a = 4.189 Å (Ivanov et al., Acta Crystallographica B, 2004; COD 2102562). The relaxed volume is 0.2% larger."], "notes_on_the_results": {"notes": ["Relaxed KMnF₃: space group Pm-3m, 5 atoms in the primitive cell, 14.73 Å³ per atom, 3.40 g/cm³", "Neighbours: K has 12 F at 2.96 Å [KF₁₂ cuboctahedron]. Mn has 6 F at 2.10 Å [MnF₆ octahedron]. F has 2 Mn at 2.10 Å (180° apart) and 4 K at 2.96 Å. The shortest K–Mn distance is 3.63 Å.", "Formation energy: −2.632 eV per atom, from bcc K (space group Im-3m), antiferromagnetic distorted δ-Mn (space group I4/mmm, not its usual form) and F₂ molecules.", "Magnetism: antiferromagnetic, with no net moment. Spins are opposed in all of the Mn–Mn pairs at 4.19 Å and in none at 5.93 Å. The spins form alternating (111) layers, 2.4 Å apart. The pairs that F bridges at over 140° are Mn–F–Mn at 4.19 Å (180°), all opposed. The moments within atomic spheres, whose radii are about 0.4 of each atom's shortest bond and so grow with it, are Mn ±4.16 μB.", "This is the lowest state found from four collinear starts. On the structure relaxed from parallel spins, rougher runs with fewer k-points give the states these energies in meV per Mn, by the share of Mn–Mn pairs that are opposed: this order (all at 4.19 Å), −55; 2/3 at 4.19 Å, −38; 1/3 at 4.19 Å, −18.2; parallel, 0. With the full k-points, and relaxed only where that promised a gain, this state lies 52 meV per Mn below parallel spins. Relaxing this order promised next to no gain, so its structure is the one to which the parallel start relaxed.", "Band gap (MS2): 2.82 eV, indirect. The least direct gap is 2.94 eV. That is in the zone of the magnetic cell, which is twice as large as the crystal's primitive cell and folds its bands."]}, "run_times": {"this_calculation": ["VASP, MS2 single point, 9 runs (spin-polarised): from 52 s (5 atoms, 54 k-points, light settings) to 4.6 min (10 atoms, 5×5×5 k-mesh) on 4 vCPUs, summing to 18 min.", "The learned potential PET-OMat, finite-difference Hessian to precondition DFT's relaxation (5 atoms): 8 s on 4 vCPUs (Intel Xeon).", "VASP, MS2 relaxation (5 atoms, 54 k-points, spin-polarised, 2 steps): 2.8 min on 4 vCPUs (Intel Xeon).", "VASP, MS2 single point with band energies (10 atoms, 5×5×5 k-mesh, bands at 45 k-points, spin-polarised): 9.9 min on 16 vCPUs (AMD EPYC).", "Together these used 4.1 vCPU-hours."]}}